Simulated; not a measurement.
{"formula": "BaGaWO5", "space_group": "C2/c", "property": "phonon spectrum", "method": {"name": "harmonic phonons by finite displacements in r²SCAN+U", "program": "Our DFT code for the forces and phonopy 4.13 for the dynamical matrices, with our own scripts for the force constants, their interpolation and the sums", "known_error": "In our tests of r²SCAN, 11 of 136 crystals with a measured structure had an imaginary mode, and in 7 crystals whose lowest mode was at 20i to 73i cm⁻¹, VASP's lay within 9 cm⁻¹ of it. Those tests had phonopy's usual interpolation, and not this one, which hasn't been tested against measurement. It's least sure for the softest sound waves, which it can make too stiff or too soft, above all in layers, chains or molecules."}, "notes": ["The force constants are from frozen waves at 6 distinct wavevectors, on a superlattice that is at least 11 Å across.", "The LO–TO splitting is from Born charges and ε∞ found by perturbation theory in our DFT code with PBEsol+U, on the crystal as relaxed in PBEsol+U, with a U of 6.2 eV on W, so the longitudinal modes and the highest frequency are less sure than the rest.", "The zone's boundary is listed only where a wave doubles the cell.", "A negative frequency is an imaginary one.", "Wavevectors q are in the reciprocal axes of the conventional cell. After ≡ comes the shortest equivalent one.", "The values leave out spin–orbit coupling.", "The remaining notes are on the crystal's structure and ground state.", "The gap in r²SCAN+U may be too narrow, but a U on Mo or W can also open a gap in a crystal that is really a metal.", "The magnetic orders were compared without spin–orbit coupling, which is strong on W, and can change which is lowest.", "r²SCAN+U can choose the wrong magnetic order, or give one to a crystal that really has none.", "A U can give moments to a compound with one d electron that really has none, as it does the metal SrVO₃, and VO₂, whose ions really pair."], "caution": "Some of these results are doubtful; see the notes after them.", "values": {"has_imaginary_modes": true, "most_imaginary_frequency_cm-1": -290, "most_imaginary_at": "q = (1, 0, 0) ≡ (0, 1, 0)", "highest_frequency_cm-1": 832, "optical_frequencies_at_gamma_cm-1": [-123, 54, 69, 110, 116, 121, 122, 145, 163, 167, 172, 196, 213, 224, 225, 230, 240, 242, 271, 274, 283, 298, 316, 320, 350, 354, 357, 387, 389, 395, 397, 429, 434, 460, 466, 472, 564, 584, 592, 602, 617, 633, 730, 783, 825], "frequencies_at_zone_boundary_cm-1": {"q = (1, 0, 0) ≡ (0, 1, 0)": [-290, 41, 56, 65, 96, 100, 104, 110, 124, 131, 131, 142, 178, 178, 196, 196, 208, 222, 238, 241, 241, 274, 291, 302, 304, 310, 323, 328, 346, 359, 363, 387, 407, 430, 446, 458, 458, 467, 478, 559, 576, 600, 607, 631, 726, 742, 783, 824], "q = (1/2, 1/2, 1/2)": [-74, 55, 58, 78, 89, 92, 105, 108, 125, 137, 141, 162, 163, 173, 197, 198, 222, 222, 224, 251, 254, 255, 280, 284, 299, 321, 331, 339, 342, 366, 378, 383, 396, 426, 429, 436, 446, 464, 499, 503, 586, 597, 618, 632, 715, 730, 812, 816], "q = (1, 0, 1/2) ≡ (0, 1, 1/2)": [-59, -59, 70, 70, 87, 87, 100, 100, 129, 129, 160, 160, 169, 169, 196, 196, 206, 206, 230, 230, 260, 260, 279, 279, 322, 322, 330, 330, 352, 352, 360, 360, 416, 416, 444, 444, 451, 451, 480, 480, 593, 593, 617, 617, 730, 730, 812, 812], "q = (1/2, 1/2, 0)": [34, 37, 62, 62, 88, 90, 102, 106, 124, 130, 135, 158, 173, 194, 195, 200, 213, 218, 242, 245, 266, 283, 284, 306, 310, 319, 329, 357, 363, 370, 385, 392, 404, 409, 448, 453, 456, 486, 501, 565, 572, 600, 605, 629, 685, 759, 769, 832], "q = (0, 0, 1/2)": [36, 36, 72, 72, 93, 93, 105, 105, 137, 137, 158, 158, 174, 174, 189, 189, 219, 219, 230, 230, 277, 277, 284, 284, 300, 300, 357, 357, 364, 364, 382, 382, 402, 402, 434, 434, 473, 473, 509, 509, 588, 588, 630, 630, 729, 729, 812, 812]}, "dispersion_cm-1": {"(ζ, 0, 0)": {"ζ = 0": [-123, 0, 0, 0, 54, 71, 110, 116, 121, 122, 146, 167, 172, 174, 196, 213, 225, 225, 230, 240, 242, 271, 277, 298, 306, 320, 350, 350, 357, 378, 387, 389, 395, 397, 429, 460, 466, 466, 472, 572, 592, 601, 617, 633, 730, 743, 783, 825], "ζ = 1/2*": [-57, 38, 50, 75, 83, 90, 108, 118, 121, 134, 141, 167, 174, 188, 192, 200, 207, 236, 237, 239, 270, 280, 286, 307, 312, 319, 327, 355, 366, 372, 381, 385, 400, 413, 449, 450, 461, 486, 491, 566, 571, 605, 609, 628, 687, 760, 763, 832], "ζ = 1": [-290, 41, 56, 65, 96, 100, 104, 110, 124, 131, 131, 142, 178, 178, 196, 196, 208, 222, 238, 241, 241, 274, 291, 302, 304, 310, 323, 328, 346, 359, 363, 387, 407, 430, 446, 458, 458, 467, 478, 559, 576, 600, 607, 631, 726, 742, 783, 824]}, "(0, ζ, 0)": {"ζ = 0": [-123, 0, 0, 0, 54, 69, 110, 116, 121, 122, 145, 163, 172, 172, 196, 213, 224, 227, 230, 240, 245, 271, 274, 283, 311, 316, 320, 354, 357, 380, 387, 390, 397, 429, 434, 447, 466, 470, 472, 564, 584, 602, 617, 633, 712, 731, 783, 825], "ζ = 1/2*": [-207, 20, 38, 68, 86, 97, 112, 113, 123, 127, 140, 147, 153, 165, 202, 202, 217, 228, 228, 237, 252, 263, 293, 301, 305, 315, 322, 338, 351, 355, 374, 398, 410, 427, 434, 447, 463, 470, 474, 563, 582, 604, 607, 633, 721, 733, 784, 825], "ζ = 1": [-290, 41, 56, 65, 96, 100, 104, 110, 124, 131, 131, 142, 178, 178, 196, 196, 208, 222, 238, 241, 241, 274, 291, 302, 304, 310, 323, 328, 346, 359, 363, 387, 407, 430, 446, 458, 458, 467, 478, 559, 576, 600, 607, 631, 726, 742, 783, 824]}, "(0, 0, ζ)": {"ζ = 0": [-123, 0, 0, 0, 54, 73, 110, 116, 122, 122, 145, 167, 172, 175, 196, 213, 225, 226, 230, 240, 242, 271, 274, 298, 310, 320, 326, 350, 357, 387, 389, 395, 397, 404, 429, 438, 460, 466, 472, 568, 592, 601, 617, 633, 730, 760, 783, 825], "ζ = 1/4*": [-75, 38, 41, 59, 70, 85, 105, 107, 130, 132, 152, 163, 166, 184, 193, 201, 213, 227, 230, 236, 258, 273, 275, 297, 299, 317, 337, 358, 360, 377, 382, 392, 397, 404, 433, 436, 461, 472, 478, 557, 588, 591, 625, 632, 730, 740, 799, 821], "ζ = 1/2": [36, 36, 72, 72, 93, 93, 105, 105, 137, 137, 158, 158, 174, 174, 189, 189, 219, 219, 230, 230, 277, 277, 284, 284, 300, 300, 357, 357, 364, 364, 382, 382, 402, 402, 434, 434, 473, 473, 509, 509, 588, 588, 630, 630, 729, 729, 812, 812]}}, "density_of_states": {"bin_width_cm-1": 50, "percent_of_modes": [2, 8, 11, 9, 10, 8, 9, 9, 7, 7, 1, 4, 5, 0, 3, 2, 3], "percent_imaginary": 1.9}, "mean_frequency_cm-1": null, "zero_point_energy_meV_per_atom": null, "vibrational_entropy_J_per_K_mol_atoms": null, "isochoric_heat_capacity_J_per_K_mol_atoms": null}, "structure": {"cell": {"a": 7.037, "b": 9.451, "c": 7.573, "beta": 114.07}, "sites": [["Ba", "4e", 0, 0.3294, 0.25], ["Ga", "4e", 0, 0.6929, 0.25], ["W", "4a", 0, 0, 0], ["O", "4e", 0, 0.0465, 0.25], ["O", "8f", 0.0877, 0.1988, 0.595], ["O", "8f", 0.2101, 0.4318, 0.8996]], "relaxed_in": "r²SCAN+U (U = 3 eV on W)", "starting_structure": "a calculated one from the Alexandria database"}, "ground_state": {"method": "r²SCAN+U", "program": "our DFT code", "energy_above_hull_meV_per_atom": 92, "magnetic_order": "antiferromagnetic"}, "notes_on_the_results": {"notes": ["For the interpolation, each force constant, apart from the dipoles' part, which is summed by Ewald's method, is shared among its pair's periodic images, with weights that fall as the seventh power of their distance, and the shares are then adjusted to meet Born and Huang's conditions of rotational invariance and zero stress. That leaves the modes at the superlattice's own wavevectors as they were calculated.", "There are imaginary modes at 4 of the 6 wavevectors that were calculated. The lowest calculated mode is 290i cm⁻¹ at the zone-boundary point q = (1, 0, 0) ≡ (0, 1, 0). It has 97% of its kinetic energy on O. O moves furthest. So the crystal, as calculated, would distort at 0 K.", "The optical frequencies at Γ are without the shift of the longitudinal modes, which takes none above the highest.", "The sums over the modes don't count as values, since they need every mode to be real. With every imaginary mode, which is 1.9% of all, taken as a real one of the same size, the sums over the zone give a mean frequency of 331 cm⁻¹, a zero-point energy of 61.6 meV per atom, and at 298 K an entropy of 22.1 and a heat capacity of 19.6 J/(K·mol of atoms). The lowest gap in the spectrum runs from 633 to 681 cm⁻¹.", "The forces are those of its calculated antiferromagnetic order at 0 K.", "The dispersion's lines are in the reciprocal axes of the conventional cell, and run from Γ up to the wave that doubles the primitive cell. A point with * is interpolated, which is least sure for the lowest branches, and can make a real mode imaginary, or an imaginary one real. At ζ = 0 the longitudinal modes have their shift for that direction.", "The remaining notes are on the crystal's structure and ground state.", "The lowest calculated mixture of competing phases rests on the fitted energy of W, with which that metal's compounds are usually off by 0.1 eV for each of its atoms, and seldom by over 0.3. Alloys and other metal-rich compounds of W are left out in r²SCAN+U, and one of them might lower the mixture."]}, "run_times": {"this_property": ["Our DFT code, r²SCAN+U single point, 122 runs (spin-polarised): from 21 s (32 atoms, 64 k-points) to 5.1 min (64 atoms, 32 k-points) on 16 vCPUs, summing to 4.8 h.", "Our DFT code, PBEsol+U single point, 2 runs (32 atoms, 24 k-points, spin-polarised): 35 to 46 s each on 4 vCPUs (Intel Xeon).", "Our DFT code, PBEsol+U single point (32 atoms, 90 k-points, spin-polarised): 30 s on 16 vCPUs (Intel Xeon).", "Our DFT code, PBEsol+U search for the lowest filling of the orbitals (32 atoms, 8 k-points, spin-polarised, light settings): 3.2 min on 4 vCPUs (Intel Xeon).", "Our DFT code, PBEsol+U relaxation (32 atoms, 24 k-points, spin-polarised, 6 steps): 22 s on 16 vCPUs (Intel Xeon).", "Our DFT code, PBEsol+U single point with band energies, 3 runs (32 atoms, 90 k-points, spin-polarised): from 23 s (bands at 71 k-points) to 41 s (bands at 32 k-points) on 16 vCPUs, summing to 89 s.", "Our DFT code, PBEsol+U DFPT permittivity and Born charges with their ground state (32 atoms, 40 k-points, further k-points of its own for the field's response, spin-polarised): 76 s on 16 vCPUs (AMD EPYC).", "phonopy, phonon spectrum and thermal properties from given force constants (16 atoms): 13 s on 4 vCPUs (Intel Xeon).", "phonopy, phonon spectrum and thermal properties from given force constants (16 atoms): 41 s on 1 vCPU (Intel Xeon).", "phonopy, phonon density of states from given force constants (16 atoms): 13 s on 1 vCPU (Intel Xeon).", "phonopy, phonon dispersion from given force constants (16 atoms): 1 s on 1 vCPU (Intel Xeon).", "Together these used 78 vCPU-hours."]}}